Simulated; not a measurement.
{"formula": "Mg3HgTe4", "space_group": "P-43m", "property": "effective masses", "method": {"name": "r²SCAN+rVV10 without spin–orbit coupling or phonons, as the bare bands' conductivity masses, averaged over each edge's carriers at 300 K", "program": "The DFT code and BoltzTraP2 26.3.1", "known_error": "In our tests against HSE06 with spin–orbit coupling, r²SCAN's mean masses were 8% off for the electrons of 12 semiconductors and 13% off for the holes of nine, which were mostly too light."}, "notes": ["The distance to the next band is the least at one k-point, among the states within 0.1 eV of the edge.", "Spin–orbit coupling on its heavy atoms can change the masses markedly.", "Spin–orbit coupling splits a degenerate valence top, and in our tests on nine cubic crystals made the holes' density-of-states mass 1.8 times lighter.", "The remaining notes are on the crystal's structure and ground state.", "The gap in r²SCAN+rVV10 is typically 20 to 30% too narrow, by our tests.", "With spin–orbit coupling a gap in r²SCAN+rVV10 is usually too narrow, so it needn't be nearer the real one than the gap without."], "structure": {"cell": {"a": 6.46}, "sites": [["Mg", "3c", 0, 0.5, 0.5], ["Hg", "1a", 0, 0, 0], ["Te", "4e", 0.2538, 0.2538, 0.2538]], "relaxed_in": "r²SCAN+rVV10", "starting_structure": "a calculated one, made by putting other elements into a structure from the Materials Project or the Crystallography Open Database and relaxing it with the learned potential PET-OMat"}, "values": {"electron_mass_mₑ": 0.18, "electron_density_of_states_mass_mₑ": 0.2, "effective_density_of_conduction_states_at_300_K_per_cm3": 2.3e+18, "conduction_bottom_at": "Γ", "distance_to_the_next_conduction_band_eV": 1.45, "hole_mass_mₑ": 0.83, "hole_density_of_states_mass_mₑ": 2.9, "effective_density_of_valence_states_at_300_K_per_cm3": 1.2e+20, "valence_top_at": "Γ", "distance_to_the_next_valence_band_eV": 0.0}, "ground_state": {"method": "r²SCAN+rVV10", "program": "dft", "energy_above_hull_meV_per_atom": 10, "magnetic_order": "none"}, "notes_on_the_results": {"notes": ["Three bands meet at the valence top."]}, "run_times": {"this_property": ["r²SCAN+rVV10 single point with band energies (8 atoms, 32 k-points, bands at 19 k-points): 10 s on 4 vCPUs (AMD EPYC).", "r²SCAN+rVV10 single point with band energies, 5 runs (8 atoms, 32 k-points): from 13 s (bands at 93 k-points) to 34 s (bands at 231 k-points) on 16 vCPUs, summing to 1.9 min.", "BoltzTraP2, band interpolation and Boltzmann transport (8 atoms, 4 bands, 563 irreducible k-points): 13 s on 4 vCPUs (AMD EPYC).", "Together these used 32 vCPU-minutes."]}}